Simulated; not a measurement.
{"formula": "Sr3ScBi3", "space_group": "C2/m", "property": "Bader charges", "method": {"name": "r²SCAN+rVV10, with Bader's analysis of the density", "program": "our DFT code", "known_error": "In our tests on over 100 crystals, our DFT code's and VASP's mean charges of an element differed by 0.01 e in the median, and by about 0.3 e at most, in perchlorates, where our DFT code's match a calculation with all the electrons."}, "notes": ["Sites are numbered by element in the order of the structure's list, and are given only where an element's atoms differ by 0.05 e or more.", "A Bader charge is not an oxidation state: in a salt it's usually smaller, and in an alloy it also counts how the atoms share the space.", "Our own script averages the atoms' charges, and gives any maximum of the density on a bond between two like atoms of a non-metal or metalloid to those atoms.", "The values leave out spin–orbit coupling.", "The remaining notes are on the crystal's structure and ground state.", "Without spin–orbit coupling, the gap in r²SCAN+rVV10 of a compound of Pb, Bi or Po can be far wider than the real one, as it is in PbTe and Bi₂Te₃.", "With spin–orbit coupling a gap in r²SCAN+rVV10 is usually too narrow, so it needn't be nearer the real one than the gap without."], "structure": {"cell": {"a": 9.334, "b": 14.138, "c": 8.293, "beta": 98.24}, "sites": [["Sr", "4g", 0, 0.1659, 0], ["Sr", "4h", 0, 0.2266, 0.5], ["Sr", "4i", 0.3996, 0, 0.1528], ["Sc", "4i", 0.1886, 0, 0.6423], ["Bi", "4i", 0.1041, 0, 0.2947], ["Bi", "8j", 0.1803, 0.335, 0.215]], "relaxed_in": "r²SCAN+rVV10", "starting_structure": "a calculated one from the Alexandria database"}, "values": {"mean_charges_e": {"Sr": 1.4, "Sc": 1.49, "Bi": -1.9}, "charges_of_unlike_sites_e": {"Bi1": -1.86, "Bi2": -1.91}, "mean_basin_volumes_Å3": {"Sr": 23.7, "Sc": 14.1, "Bi": 61.9}}, "ground_state": {"method": "r²SCAN+rVV10", "program": "our DFT code", "energy_above_hull_meV_per_atom": 66, "magnetic_order": "none"}, "run_times": {"this_property": ["Our DFT code, r²SCAN+rVV10 single point with Bader charges (14 atoms, 80 k-points): 19 s on 16 vCPUs (AMD EPYC)."]}}